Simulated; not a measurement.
{"material": "amorphous SiO₂/largely crystalline HfO₂ with an oxide layer of 75% Sn and 25% Mo", "family": "dipole layers between amorphous silica and largely crystalline hafnia", "design": {"dopant": "Sn", "codopant": "Mo", "share": 25}, "added_cations_1e14_per_cm2": {"Mo": 1.81, "Sn": 5.44}, "method": "Learned potentials made this structure. NEP89 quenched the two films, and PET-MAD relaxed them, and then, with every mass set to 25 u, melted the middle of the stack at 5000 K, held it at 3200 K for 4.5 ps, cooled it to 1400 K in 9 ps and then to 100 K, and relaxed it. r²SCAN at 500 eV (PAW, Γ point, dipole correction) then relaxed it for up to 12 steps, towards 0.12 eV/Å. Atoms tagged 0 stayed where the potentials put them, and those tagged 2 moved as one body. The undoped stacks' and crystalline oxides' values were calculated beforehand in the DFT code, with the same PAW files. A threshold shift is the vacuum step of a blank, which is the same stack with a layer of HfO₂, less this stack's.", "check_against_measurements": "This method missed its check: for six elements, differences between mean shifts were 0.32 V off, where 0.25 was allowed and predicting no change gives 0.44. That supports a large change's direction, and not its size. The other quantities are unchecked. No measured shift was compared for Mo. No measured shift was compared for Sn.", "limits": "There is no silicon channel, gate metal or fixed charge, and the layer was put at the interface by hand. The potentials have no explicit long-range electrostatics. PET-MAD's energies favour large dipoles more than r²SCAN's do, so it probably exaggerates differences between layers. The slab's free faces can set its gap. The melt's height is fixed by an assumed volume for each oxide, which the added thickness mostly repeats.", "note": "This is one small glass. Its step scatters from glass to glass by 0.6 to 1.2 V, depending on the layer, so only the mean of many is a prediction. A state's shares are as the DFT code divides it among the atoms, and another division would give other shares.", "zero_of_the_shifts": "The blank only adds HfO₂ to HfO₂, which should shift nothing, yet its vacuum step lies 0.26 ± 0.05 V from that of the stack with no layer, for an unknown cause. So the zero of these shifts is unsure by about that much, and those from the blank were mostly more negative than the measured ones. This layer's mean shift is negative from the blank and positive from the stack with no layer, so the calculation doesn't show which way it moves a threshold.", "threshold_shift_of_all_cells_V": {"mean": -0.128, "standard_error": 0.074, "cells": 120, "mean_from_the_stack_with_no_layer": 0.146}, "r2SCAN": {"vacuum_step_hafnia_less_silica_eV": -0.92, "slab_gap_eV": 2.474, "highest_filled_state_shares": {"O": 0.94, "Si": 0.0, "Hf": 0.06, "Sn": 0.0, "Mo": 0.0}, "lowest_empty_state_shares": {"O": 0.57, "Si": 0.02, "Hf": 0.02, "Sn": 0.33, "Mo": 0.05}, "threshold_shift_V": -0.871, "largest_force_left_eV_per_angstrom": 0.077, "dopants": {"Mo": {"effective_coordination_number": 3.85, "oxygen_bond_angstrom": 1.769, "share_of_its_oxygens_on_Si": 0.12, "share_of_its_oxygens_on_Hf": 0.25}, "Sn": {"effective_coordination_number": 4.89, "oxygen_bond_angstrom": 2.03, "share_of_its_oxygens_on_Si": 0.36, "share_of_its_oxygens_on_Hf": 0.36}}, "Si_O_Si_bridges": 44, "oxygens_on_one_Si": 8, "O_O_bonds": 0}, "structure_from_the_learned_potentials": {"cell_angstrom": [10.5, 10.5, 30.0], "elements": "O O Si O Si O Si O O O O Si O Si O O Si O O O O O O Si O O O O Si O O O Si Si Si O O Si O O Si O Si O O Si Si O O Si O Si Si O Si Si O O O O O O O O O O O Si O O Si Si Hf O O Hf O Hf Hf O O O O O O Hf O Hf O O O O O Hf Hf O Hf Hf O O Hf Hf O O Hf Hf Hf O O Hf O Hf O O O O O O Hf Hf O O O Hf O Hf O O O O O O O O O O O O Hf O O O Hf Hf O Sn Sn O Mo O O Sn O Sn Sn Sn O O O O O O O O O O O Mo O O", "tags": "11100011000100101010111111001111011110100100110001010000101110011011010122222211221222221121222212211121121121211122221212121121112111112112112111111111111111111111111111", "positions_angstrom": [[6.709, 2.58, 10.454], [3.17, 5.876, 9.85], [0.967, 7.741, 11.586], [10.055, 2.446, 9.17], [4.059, 4.326, 6.22], [10.076, 6.903, 8.012], [3.091, 6.052, 11.432], [6.649, 0.799, 12.095], [9.13, 8.247, 6.133], [6.52, 6.773, 7.975], [8.006, 0.011, 6.065], [4.386, 8.827, 10.937], [5.602, 4.932, 6.154], [1.937, 6.441, 5.912], [1.182, 7.719, 9.963], [5.473, 0.71, 6.803], [7.28, 5.046, 12.322], [7.048, 4.171, 8.207], [8.396, 3.948, 12.618], [9.766, 10.467, 7.918], [8.838, 0.428, 10.401], [5.611, 8.218, 10.111], [3.401, 9.542, 9.844], [3.166, 0.656, 9.627], [4.742, 3.821, 9.703], [1.698, 8.876, 12.488], [3.003, 5.303, 5.374], [2.064, 6.485, 7.537], [8.102, 0.125, 11.81], [6.015, 4.829, 13.333], [1.963, 3.588, 9.66], [3.253, 0.234, 14.537], [3.913, 1.186, 6.647], [8.35, 7.702, 11.536], [6.359, 3.949, 9.684], [4.49, 9.709, 12.29], [1.619, 6.295, 12.041], [9.46, 9.825, 6.428], [6.794, 5.087, 10.747], [7.665, 1.368, 8.26], [1.809, 9.397, 6.17], [8.089, 7.594, 9.927], [6.841, 5.403, 7.152], [6.835, 9.361, 8.179], [7.702, 9.085, 11.992], [0.869, 2.506, 10.228], [6.793, 7.977, 9.034], [0.389, 10.054, 5.644], [3.007, 0.001, 5.937], [5.613, 1.815, 11.389], [3.948, 2.685, 5.928], [3.304, 4.38, 9.243], [1.074, 7.456, 8.373], [0.328, 6.162, 5.607], [9.141, 1.09, 8.934], [9.542, 6.713, 6.485], [5.04, 8.836, 14.831], [3.537, 4.511, 7.701], [4.46, 1.236, 10.422], [4.867, 2.575, 12.633], [9.912, 7.745, 11.855], [3.166, 1.264, 8.092], [1.465, 8.93, 7.732], [0.415, 2.844, 11.721], [3.699, 4.76, 12.094], [2.218, 7.992, 5.408], [9.152, 0.506, 12.983], [4.596, 4.068, 13.252], [8.254, 5.712, 6.372], [1.714, 1.094, 10.208], [6.946, 0.243, 7.309], [8.813, 0.571, 14.596], [9.806, 8.844, 24.188], [2.802, 2.347, 22.62], [8.051, 4.751, 24.615], [8.054, 0.936, 23.1], [9.8, 2.349, 22.617], [4.553, 0.936, 23.103], [2.927, 8.01, 20.528], [7.972, 1.119, 21.016], [2.802, 7.594, 22.603], [1.054, 9.988, 24.62], [4.973, 10.383, 16.906], [8.057, 9.993, 24.621], [9.804, 5.067, 22.801], [6.304, 8.845, 24.192], [6.302, 10.321, 22.811], [1.055, 6.182, 23.083], [6.455, 6.597, 18.885], [3.136, 9.108, 18.618], [4.55, 9.992, 24.626], [1.102, 1.113, 21.036], [9.809, 7.595, 22.601], [2.804, 3.6, 24.201], [6.303, 3.603, 24.196], [8.052, 2.307, 24.572], [4.618, 5.526, 18.971], [9.802, 3.601, 24.199], [9.805, 10.321, 22.805], [2.571, 7.272, 14.946], [5.998, 3.027, 17.08], [7.899, 5.112, 19.14], [4.555, 2.305, 24.577], [4.534, 6.606, 20.876], [6.423, 7.964, 20.476], [1.054, 0.936, 23.099], [9.767, 1.947, 20.42], [7.314, 0.08, 14.874], [1.054, 7.546, 24.559], [9.692, 7.678, 20.397], [1.054, 4.745, 24.617], [2.63, 2.41, 20.482], [0.991, 8.846, 20.198], [10.03, 0.772, 18.895], [6.304, 5.068, 22.795], [8.056, 7.552, 24.554], [6.299, 2.347, 22.616], [2.806, 5.065, 22.803], [4.623, 0.046, 19.097], [8.054, 6.185, 23.081], [1.398, 2.627, 14.478], [4.555, 4.749, 24.617], [8.041, 6.336, 20.941], [2.803, 8.843, 24.191], [9.656, 9.934, 15.461], [1.215, 5.201, 19.275], [1.049, 2.302, 24.574], [2.757, 1.091, 18.973], [8.158, 8.847, 20.714], [5.95, 1.71, 18.671], [6.306, 7.598, 22.602], [5.983, 4.273, 19.895], [8.369, 3.417, 20.112], [5.708, 2.28, 15.273], [6.131, 9.159, 18.782], [4.72, 4.393, 17.39], [4.557, 7.551, 24.554], [4.481, 7.062, 17.177], [6.5, 2.444, 20.508], [2.804, 10.319, 22.807], [1.013, 8.784, 17.158], [4.572, 1.467, 20.852], [4.554, 6.184, 23.082], [1.18, 10.248, 18.662], [9.348, 8.445, 18.386], [3.341, 8.718, 13.648], [10.048, 3.26, 13.452], [3.116, 4.214, 19.739], [2.24, 1.484, 15.546], [10.02, 6.997, 15.941], [1.074, 6.322, 20.946], [5.791, 8.502, 16.891], [3.89, 7.437, 11.787], [5.385, 0.384, 14.951], [2.535, 7.528, 17.093], [1.97, 5.234, 14.979], [0.742, 3.376, 19.912], [4.573, 9.221, 20.738], [7.628, 8.161, 16.288], [2.718, 6.648, 18.991], [7.75, 6.574, 12.502], [3.682, 4.312, 14.571], [3.326, 2.342, 16.509], [0.259, 4.973, 14.134], [7.578, 4.109, 17.45], [1.174, 0.752, 16.698], [9.231, 2.112, 14.887], [9.422, 8.426, 16.594], [1.78, 5.563, 16.957], [9.817, 5.918, 19.026]]}, "structure_after_r2SCAN": {"cell_angstrom": [10.5, 10.5, 30.0], "elements": "O O Si O Si O Si O O O O Si O Si O O Si O O O O O O Si O O O O Si O O O Si Si Si O O Si O O Si O Si O O Si Si O O Si O Si Si O Si Si O O O O O O O O O O O Si O O Si Si Hf O O Hf O Hf Hf O O O O O O Hf O Hf O O O O O Hf Hf O Hf Hf O O Hf Hf O O Hf Hf Hf O O Hf O Hf O O O O O O Hf Hf O O O Hf O Hf O O O O O O O O O O O O Hf O O O Hf Hf O Sn Sn O Mo O O Sn O Sn Sn Sn O O O O O O O O O O O Mo O O", "tags": "11100011000100101010111111001111011110100100110001010000101110011011010122222211221222221121222212211121121121211122221212121121112111112112112111111111111111111111111111", "positions_angstrom": [[6.683, 2.585, 10.443], [3.053, 5.903, 9.826], [0.948, 7.901, 11.574], [10.055, 2.446, 9.17], [4.059, 4.326, 6.22], [10.076, 6.903, 8.012], [2.99, 6.126, 11.402], [6.596, 0.906, 12.207], [9.13, 8.247, 6.133], [6.52, 6.773, 7.975], [8.006, 0.011, 6.065], [4.366, 8.819, 10.819], [5.602, 4.932, 6.154], [1.937, 6.441, 5.912], [1.148, 7.779, 9.954], [5.473, 0.71, 6.803], [7.359, 5.093, 12.3], [7.048, 4.171, 8.207], [8.418, 3.968, 12.689], [9.766, 10.467, 7.918], [8.763, 0.454, 10.397], [5.568, 8.131, 10.046], [3.408, 9.548, 9.725], [3.153, 0.662, 9.607], [4.771, 3.965, 9.752], [1.755, 9.014, 12.424], [3.003, 5.303, 5.374], [2.064, 6.485, 7.537], [8.034, 0.185, 11.814], [6.007, 4.923, 13.195], [2.002, 3.553, 9.639], [3.418, 0.315, 14.317], [3.913, 1.186, 6.647], [8.348, 7.812, 11.541], [6.392, 3.982, 9.693], [4.534, 9.764, 12.101], [1.54, 6.427, 12.041], [9.46, 9.825, 6.428], [6.957, 5.098, 10.706], [7.665, 1.368, 8.26], [1.809, 9.397, 6.17], [8.098, 7.664, 9.935], [6.841, 5.403, 7.152], [6.835, 9.361, 8.179], [7.576, 9.152, 11.976], [0.883, 2.501, 10.202], [6.793, 7.977, 9.034], [0.389, 10.054, 5.644], [3.007, 0.001, 5.937], [5.558, 1.867, 11.372], [3.948, 2.685, 5.928], [3.306, 4.412, 9.248], [1.074, 7.456, 8.373], [0.328, 6.162, 5.607], [9.141, 1.09, 8.934], [9.542, 6.713, 6.485], [5.271, 8.916, 14.53], [3.537, 4.511, 7.701], [4.445, 1.273, 10.375], [4.764, 2.678, 12.532], [9.898, 8.046, 11.861], [3.166, 1.264, 8.092], [1.465, 8.93, 7.732], [0.417, 2.873, 11.674], [3.596, 4.848, 12.082], [2.218, 7.992, 5.408], [9.122, 0.558, 12.939], [4.586, 4.169, 13.181], [8.254, 5.712, 6.372], [1.699, 1.071, 10.2], [6.946, 0.243, 7.309], [8.97, 0.597, 14.573], [10.05, 8.91, 23.846], [3.047, 2.413, 22.278], [8.296, 4.817, 24.273], [8.299, 1.003, 22.758], [10.045, 2.415, 22.275], [4.798, 1.003, 22.761], [3.199, 8.094, 20.231], [8.213, 1.2, 20.677], [3.047, 7.661, 22.261], [1.299, 10.055, 24.278], [5.138, 10.421, 16.611], [8.302, 10.059, 24.279], [10.049, 5.134, 22.458], [6.549, 8.912, 23.85], [6.547, 10.388, 22.469], [1.3, 6.249, 22.741], [6.708, 6.678, 18.526], [3.363, 9.188, 18.322], [4.795, 10.059, 24.284], [1.344, 1.153, 20.671], [10.054, 7.661, 22.258], [3.049, 3.666, 23.859], [6.548, 3.67, 23.854], [8.296, 2.373, 24.23], [4.872, 5.595, 18.648], [10.047, 3.668, 23.857], [10.05, 10.388, 22.462], [2.719, 7.37, 14.762], [6.254, 3.103, 16.755], [8.15, 5.185, 18.776], [4.8, 2.371, 24.234], [4.796, 6.679, 20.551], [6.691, 8.035, 20.141], [1.299, 1.002, 22.757], [10.002, 2.024, 20.08], [7.505, 0.157, 15.057], [1.298, 7.613, 24.217], [9.946, 7.716, 20.085], [1.299, 4.811, 24.274], [2.879, 2.486, 20.148], [1.236, 8.9, 19.914], [10.23, 0.84, 18.557], [6.549, 5.135, 22.453], [8.301, 7.619, 24.212], [6.544, 2.414, 22.274], [3.05, 5.132, 22.46], [4.874, 0.128, 18.762], [8.299, 6.252, 22.739], [1.544, 2.753, 14.324], [4.8, 4.816, 24.275], [8.279, 6.394, 20.594], [3.048, 8.91, 23.849], [9.908, 9.929, 15.238], [1.466, 5.257, 18.943], [1.294, 2.368, 24.231], [3.009, 1.159, 18.658], [8.415, 8.904, 20.411], [6.205, 1.786, 18.33], [6.55, 7.664, 22.26], [6.253, 4.36, 19.569], [8.618, 3.475, 19.721], [5.888, 2.372, 14.936], [6.405, 9.247, 18.443], [4.983, 4.464, 17.072], [4.802, 7.618, 24.212], [4.721, 7.166, 16.87], [6.748, 2.526, 20.171], [3.048, 10.386, 22.465], [1.218, 8.844, 16.946], [4.825, 1.541, 20.511], [4.799, 6.25, 22.74], [1.402, 10.347, 18.437], [9.541, 8.464, 18.102], [3.445, 8.835, 13.52], [10.127, 3.296, 13.426], [3.373, 4.279, 19.412], [2.442, 1.582, 15.333], [10.358, 7.022, 15.664], [1.304, 6.374, 20.62], [6.07, 8.571, 16.572], [3.839, 7.486, 11.715], [5.588, 0.463, 14.681], [2.782, 7.647, 16.882], [2.007, 5.367, 14.81], [1.004, 3.426, 19.567], [4.842, 9.3, 20.408], [7.882, 8.064, 15.973], [2.985, 6.726, 18.719], [7.862, 6.614, 12.484], [3.733, 4.438, 14.524], [3.568, 2.373, 16.305], [0.278, 5.042, 14.039], [7.827, 4.202, 17.072], [1.384, 0.81, 16.449], [9.429, 2.118, 14.874], [9.66, 8.404, 16.324], [1.966, 5.661, 16.775], [10.067, 5.963, 18.702]]}, "run_times": ["melt and quench of 2 cells with the learned potential PET-MAD, 64 runs (170 atoms): 3,435 to 5,877 s each on 4 vCPUs (AMD EPYC, Intel Xeon).", "r²SCAN relaxation, 128 runs (170 atoms): 149 to 1,060 s each on 16 vCPUs (AMD EPYC, Intel Xeon).", "HSE06 single point, 3 runs (170 atoms): 478 to 799 s each on 16 vCPUs (AMD EPYC, Intel Xeon)."]}